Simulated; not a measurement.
{"material": "amorphous SiO₂/largely crystalline HfO₂ with an oxide layer of 75% Ca and 25% In", "family": "dipole layers between amorphous silica and largely crystalline hafnia", "design": {"dopant": "In", "codopant": "Ca", "share": 75}, "added_cations_1e14_per_cm2": {"Ca": 5.44, "In": 1.81}, "method": "Learned potentials made this structure. NEP89 quenched the two films, and PET-MAD relaxed them, and then, with every mass set to 25 u, melted the middle of the stack at 5000 K, held it at 3200 K for 4.5 ps, cooled it to 1400 K in 9 ps and then to 100 K, and relaxed it. r²SCAN at 500 eV (PAW, Γ point, dipole correction) then relaxed it for up to 12 steps, towards 0.12 eV/Å. Atoms tagged 0 stayed where the potentials put them, and those tagged 2 moved as one body. The undoped stacks' and crystalline oxides' values were calculated beforehand in the DFT code, with the same PAW files. A threshold shift is the vacuum step of a blank, which is the same stack with a layer of HfO₂, less this stack's.", "check_against_measurements": "This method missed its check: for six elements, differences between mean shifts were 0.32 V off, where 0.25 was allowed and predicting no change gives 0.44. That supports a large change's direction, and not its size. The other quantities are unchecked. No measured shift was compared for Ca. No measured shift was compared for In.", "limits": "There is no silicon channel, gate metal or fixed charge, and the layer was put at the interface by hand. The potentials have no explicit long-range electrostatics. PET-MAD's energies favour large dipoles more than r²SCAN's do, so it probably exaggerates differences between layers. The slab's free faces can set its gap. The melt's height is fixed by an assumed volume for each oxide, which the added thickness mostly repeats.", "note": "This is one small glass. Its step scatters from glass to glass by 0.6 to 1.2 V, depending on the layer, so only the mean of many is a prediction. A state's shares are as the DFT code divides it among the atoms, and another division would give other shares.", "zero_of_the_shifts": "The blank only adds HfO₂ to HfO₂, which should shift nothing, yet its vacuum step lies 0.26 ± 0.05 V from that of the stack with no layer, for an unknown cause. So the zero of these shifts is unsure by about that much, and those from the blank were mostly more negative than the measured ones.", "threshold_shift_of_all_cells_V": {"mean": -0.703, "standard_error": 0.071, "cells": 127, "mean_from_the_stack_with_no_layer": -0.442}, "r2SCAN": {"vacuum_step_hafnia_less_silica_eV": -1.254, "slab_gap_eV": 4.175, "highest_filled_state_shares": {"O": 0.92, "Si": 0.01, "Hf": 0.03, "In": 0.0, "Ca": 0.03}, "lowest_empty_state_shares": {"O": 0.58, "Si": 0.07, "Hf": 0.11, "In": 0.18, "Ca": 0.06}, "threshold_shift_V": -0.041, "largest_force_left_eV_per_angstrom": 0.08, "dopants": {"Ca": {"effective_coordination_number": 5.22, "oxygen_bond_angstrom": 2.349, "share_of_its_oxygens_on_Si": 0.54, "share_of_its_oxygens_on_Hf": 0.71}, "In": {"effective_coordination_number": 4.64, "oxygen_bond_angstrom": 2.136, "share_of_its_oxygens_on_Si": 0.36, "share_of_its_oxygens_on_Hf": 0.73}}, "Si_O_Si_bridges": 41, "oxygens_on_one_Si": 14, "O_O_bonds": 0}, "structure_from_the_learned_potentials": {"cell_angstrom": [10.5, 10.5, 29.0], "elements": "O O Si O O O O Si O O O Si O O O Si O Si Si O O O O O O O Si O Si Si O O O Si O O Si O Si O Si O O O O Si O O Si O Si O O O O Si O O Si O O Si Si O O Si Si O Si Si O O O O Hf O O O O O O O O O Hf Hf O Hf Hf O O Hf O Hf O O O Hf O Hf Hf O O O O O O Hf Hf O O O Hf Hf O O Hf O Hf O O Hf O O O Hf O O O O Hf Hf O Hf O O O Hf O O O O Hf Hf In Ca Ca Ca O O O O In O Ca Ca O Ca O O O", "tags": "10001001100001100100101100100110101011111001100111110011100001001111001122121112221222121112211211212121222122111212121122221221111222112111212111111111111111111", "positions_angstrom": [[6.335, 9.374, 9.928], [10.329, 9.98, 5.612], [3.38, 1.358, 6.315], [6.757, 5.049, 8.509], [4.176, 0.486, 10.005], [6.169, 8.656, 5.812], [4.841, 9.188, 7.994], [4.233, 6.852, 11.204], [2.978, 6.906, 14.294], [3.032, 5.545, 5.387], [8.821, 7.913, 5.688], [7.364, 7.682, 6.355], [7.902, 3.769, 6.54], [8.199, 7.875, 10.72], [4.994, 6.106, 9.964], [0.332, 0.782, 6.43], [10.494, 8.426, 7.72], [4.65, 1.919, 9.119], [10.331, 9.633, 8.81], [9.469, 2.91, 8.536], [9.483, 4.196, 11.05], [4.723, 3.605, 9.136], [6.403, 4.03, 11.015], [5.658, 1.853, 12.304], [10.488, 4.592, 6.832], [1.016, 7.548, 5.421], [10.293, 3.508, 9.819], [3.54, 8.05, 6.049], [9.413, 3.357, 6.976], [2.866, 8.447, 13.778], [8.189, 4.126, 13.487], [0.295, 0.471, 8.034], [0.61, 2.267, 10.474], [10.304, 8.426, 6.09], [2.969, 5.97, 11.634], [1.853, 0.997, 5.995], [0.771, 9.503, 11.765], [7.156, 9.492, 12.773], [4.343, 2.774, 15.26], [8.115, 2.122, 11.616], [0.997, 2.103, 12.045], [9.912, 2.078, 6.108], [6.963, 6.157, 6.052], [6.239, 1.767, 9.613], [0.829, 4.644, 9.296], [3.625, 4.202, 6.153], [1.872, 6.428, 7.552], [1.872, 8.553, 12.46], [7.663, 8.644, 9.382], [3.967, 8.366, 10.511], [5.731, 4.73, 9.693], [1.339, 0.496, 12.208], [3.558, 1.579, 7.922], [3.666, 2.724, 5.464], [4.229, 1.279, 14.621], [4.766, 9.449, 9.601], [5.327, 6.871, 12.41], [4.324, 0.111, 5.848], [2.386, 6.914, 6.069], [5.187, 4.408, 6.521], [7.48, 7.823, 7.955], [8.348, 8.501, 12.256], [4.714, 9.126, 6.393], [2.556, 3.998, 7.377], [0.721, 9.384, 10.145], [8.967, 3.333, 12.361], [6.598, 2.35, 11.122], [4.219, 10.03, 17.749], [6.7, 4.818, 6.898], [1.29, 4.928, 7.788], [9.797, 9.259, 12.347], [8.764, 9.808, 9.13], [6.375, 5.712, 23.549], [1.125, 8.466, 21.788], [2.825, 3.302, 18.213], [1.116, 5.738, 21.597], [10.252, 7.156, 19.157], [6.45, 6.304, 14.995], [8.359, 4.486, 17.435], [4.629, 8.467, 21.776], [4.627, 0.492, 21.591], [6.375, 0.461, 23.544], [10.018, 7.646, 16.148], [2.872, 5.713, 23.542], [9.878, 9.585, 22.086], [8.123, 1.748, 23.181], [1.111, 4.409, 17.984], [8.124, 6.997, 23.178], [1.024, 0.584, 19.383], [0.862, 1.868, 17.721], [9.976, 4.526, 19.921], [4.625, 1.75, 23.175], [4.624, 3.216, 21.786], [4.511, 0.624, 19.463], [6.3, 4.783, 19.701], [9.875, 8.15, 23.613], [4.891, 7.551, 18.43], [8.218, 0.604, 19.456], [6.373, 8.153, 23.6], [6.394, 3.618, 17.796], [4.624, 7.002, 23.17], [7.84, 7.689, 18.071], [6.372, 2.902, 23.61], [4.445, 4.643, 17.83], [1.121, 3.213, 21.785], [9.872, 5.708, 23.549], [8.131, 8.462, 21.788], [9.62, 8.587, 17.9], [9.87, 4.332, 22.078], [9.871, 2.9, 23.606], [6.306, 9.282, 15.511], [2.817, 7.07, 19.9], [4.538, 5.833, 19.445], [2.871, 4.334, 22.078], [9.838, 9.772, 19.859], [2.878, 8.152, 23.599], [2.985, 8.444, 18.444], [9.878, 0.46, 23.557], [9.834, 3.26, 18.351], [3.143, 2.67, 16.362], [2.872, 2.902, 23.605], [2.878, 9.585, 22.074], [8.13, 0.486, 21.6], [4.626, 5.737, 21.593], [1.991, 9.015, 15.063], [1.123, 1.749, 23.177], [2.879, 0.461, 23.542], [5.864, 2.953, 15.9], [2.914, 4.527, 19.938], [6.352, 10.153, 19.782], [1.34, 7.036, 15.665], [6.375, 4.334, 22.08], [8.121, 3.209, 21.786], [1.122, 6.999, 23.177], [7.819, 2.315, 18.494], [8.347, 10.194, 17.693], [8.122, 5.737, 21.596], [1.179, 5.868, 19.439], [4.268, 9.168, 13.509], [2.846, 9.796, 19.986], [1.12, 0.49, 21.596], [9.912, 1.808, 19.79], [6.381, 9.585, 22.075], [6.183, 7.94, 13.985], [2.415, 4.922, 13.342], [3.739, 0.793, 12.463], [8.691, 5.825, 15.084], [6.459, 0.668, 14.238], [4.089, 4.026, 14.264], [1.242, 9.605, 17.894], [5.114, 2.264, 18.619], [10.255, 2.531, 12.993], [6.298, 8.922, 17.515], [0.805, 5.426, 14.641], [2.38, 0.49, 16.185], [8.251, 5.993, 19.359], [2.319, 2.886, 12.478], [6.018, 4.806, 13.378], [2.056, 6.872, 17.492], [2.739, 1.757, 19.506], [8.169, 7.326, 13.348]]}, "structure_after_r2SCAN": {"cell_angstrom": [10.5, 10.5, 29.0], "elements": "O O Si O O O O Si O O O Si O O O Si O Si Si O O O O O O O Si O Si Si O O O Si O O Si O Si O Si O O O O Si O O Si O Si O O O O Si O O Si O O Si Si O O Si Si O Si Si O O O O Hf O O O O O O O O O Hf Hf O Hf Hf O O Hf O Hf O O O Hf O Hf Hf O O O O O O Hf Hf O O O Hf Hf O O Hf O Hf O O Hf O O O Hf O O O O Hf Hf O Hf O O O Hf O O O O Hf Hf In Ca Ca Ca O O O O In O Ca Ca O Ca O O O", "tags": "10001001100001100100101100100110101011111001100111110011100001001111001122121112221222121112211211212121222122111212121122221221111222112111212111111111111111111", "positions_angstrom": [[6.342, 9.385, 9.922], [10.329, 9.98, 5.612], [3.38, 1.358, 6.315], [6.757, 5.049, 8.509], [4.198, 0.498, 9.979], [6.169, 8.656, 5.812], [4.841, 9.188, 7.994], [4.197, 6.862, 11.118], [2.957, 6.888, 14.165], [3.032, 5.545, 5.387], [8.821, 7.913, 5.688], [7.364, 7.682, 6.355], [7.902, 3.769, 6.54], [8.203, 7.848, 10.675], [4.988, 6.124, 9.898], [0.332, 0.782, 6.43], [10.494, 8.426, 7.72], [4.66, 1.925, 9.099], [10.331, 9.633, 8.81], [9.469, 2.91, 8.536], [9.481, 4.202, 11.042], [4.723, 3.605, 9.136], [6.41, 4.031, 10.983], [5.636, 1.833, 12.2], [10.488, 4.592, 6.832], [1.016, 7.548, 5.421], [10.287, 3.506, 9.812], [3.54, 8.05, 6.049], [9.413, 3.357, 6.976], [2.874, 8.434, 13.684], [8.138, 4.084, 13.46], [0.295, 0.471, 8.034], [0.562, 2.232, 10.448], [10.304, 8.426, 6.09], [2.911, 5.991, 11.484], [1.853, 0.997, 5.995], [0.748, 9.483, 11.745], [7.163, 9.482, 12.711], [4.257, 2.801, 15.041], [8.113, 2.117, 11.563], [0.955, 2.078, 12.012], [9.912, 2.078, 6.108], [6.963, 6.157, 6.052], [6.262, 1.778, 9.536], [0.837, 4.629, 9.296], [3.625, 4.202, 6.153], [1.872, 6.428, 7.552], [1.878, 8.541, 12.38], [7.665, 8.652, 9.367], [3.952, 8.386, 10.466], [5.723, 4.741, 9.677], [1.282, 0.478, 12.212], [3.558, 1.579, 7.922], [3.666, 2.724, 5.464], [4.169, 1.286, 14.462], [4.778, 9.462, 9.588], [5.272, 6.866, 12.337], [4.324, 0.111, 5.848], [2.386, 6.914, 6.069], [5.187, 4.408, 6.521], [7.48, 7.823, 7.955], [8.334, 8.463, 12.212], [4.714, 9.126, 6.393], [2.556, 3.998, 7.377], [0.72, 9.387, 10.132], [8.943, 3.327, 12.333], [6.603, 2.347, 11.054], [4.03, 10.113, 17.49], [6.7, 4.818, 6.898], [1.29, 4.928, 7.788], [9.795, 9.188, 12.343], [8.763, 9.819, 9.122], [6.21, 5.771, 23.264], [0.96, 8.525, 21.504], [2.626, 3.369, 17.935], [0.951, 5.797, 21.313], [10.104, 7.237, 18.9], [6.362, 6.338, 14.933], [8.218, 4.571, 17.175], [4.464, 8.527, 21.492], [4.462, 0.552, 21.307], [6.21, 0.521, 23.26], [9.927, 7.68, 15.913], [2.707, 5.772, 23.258], [9.712, 9.645, 21.802], [7.958, 1.808, 22.897], [0.933, 4.492, 17.693], [7.959, 7.057, 22.894], [0.878, 0.656, 19.116], [0.764, 1.958, 17.477], [9.815, 4.596, 19.642], [4.46, 1.81, 22.891], [4.458, 3.276, 21.502], [4.341, 0.708, 19.191], [6.141, 4.867, 19.42], [9.71, 8.21, 23.329], [4.724, 7.622, 18.176], [8.081, 0.68, 19.176], [6.208, 8.212, 23.316], [6.249, 3.697, 17.557], [4.459, 7.062, 22.886], [7.726, 7.792, 17.818], [6.207, 2.962, 23.326], [4.279, 4.7, 17.558], [0.956, 3.273, 21.501], [9.707, 5.768, 23.264], [7.966, 8.522, 21.504], [9.512, 8.676, 17.633], [9.705, 4.392, 21.794], [9.706, 2.96, 23.322], [6.224, 9.339, 15.375], [2.656, 7.149, 19.655], [4.363, 5.892, 19.164], [2.706, 4.393, 21.794], [9.689, 9.841, 19.596], [2.713, 8.212, 23.315], [2.819, 8.507, 18.19], [9.713, 0.52, 23.273], [9.681, 3.326, 18.082], [3.027, 2.732, 16.105], [2.707, 2.961, 23.321], [2.713, 9.644, 21.79], [7.965, 0.546, 21.316], [4.461, 5.797, 21.309], [1.991, 9.004, 14.956], [0.958, 1.808, 22.893], [2.714, 0.52, 23.258], [5.777, 2.992, 15.665], [2.74, 4.596, 19.648], [6.2, 10.197, 19.457], [1.236, 7.044, 15.442], [6.21, 4.393, 21.796], [7.956, 3.269, 21.502], [0.956, 7.059, 22.893], [7.672, 2.404, 18.252], [8.292, 10.315, 17.411], [7.957, 5.796, 21.312], [1.015, 5.941, 19.168], [4.26, 9.169, 13.402], [2.68, 9.867, 19.713], [0.955, 0.55, 21.312], [9.765, 1.876, 19.513], [6.216, 9.645, 21.791], [6.133, 7.959, 13.898], [2.357, 4.928, 13.164], [3.702, 0.781, 12.343], [8.608, 5.827, 15.022], [6.43, 0.71, 14.147], [4.045, 4.048, 14.041], [1.079, 9.676, 17.637], [4.99, 2.323, 18.36], [10.225, 2.524, 12.964], [6.149, 9.008, 17.37], [0.73, 5.442, 14.414], [2.305, 0.538, 15.959], [8.101, 6.083, 19.092], [2.288, 2.86, 12.387], [6.003, 4.832, 13.305], [1.918, 6.9, 17.274], [2.594, 1.836, 19.251], [8.106, 7.271, 13.268]]}, "run_times": ["melt and quench of 2 cells with the learned potential PET-MAD, 64 runs (161 atoms): 2,178 to 7,550 s each on 4 vCPUs (AMD EPYC, Intel Xeon).", "r²SCAN relaxation, 127 runs (161 atoms): 115 to 838 s each on 16 vCPUs (AMD EPYC, Intel Xeon).", "HSE06 single point, 4 runs (161 atoms): 594 to 730 s each on 16 vCPUs (AMD EPYC)."]}